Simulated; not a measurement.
{"series": "Ions by the loss of Cl from SiCl3X, in the gas", "what_changes": "the ligand X", "about": "These values are gathered from the members' own records, and the series may have further members that aren't given here. A pair of members is compared in the methods that have both. The methods disagree on it if two put it in opposite orders, each by more than any stated margin, and it's otherwise too close to tell if one is within that margin. Signs are counted likewise. A percentage is null where the mean size is within the margin. Agreement between methods doesn't show that they're right.", "quantities": [{"quantity": "the threshold at 0 K of dissociative attachment, with the electron on what is lost, in eV", "methods_and_checks": ["A threshold is the least energy that an electron has to bring for the parts at rest, with no barrier or resonance calculated, and a negative one means that the step gives out energy. Single points in PySCF, in a triple-zeta basis with diffuse functions (quadruple zeta for CCSD(T)), on ωB97X-D3(BJ) structures, with a shared spin–orbit shift and, unless the value is vertical, zero-point energy. A member may never have been made. Each ion has the lowest form that any start reached. Other isomers weren't searched for, and may lie lower. Thresholds of attachment aren't checked against measurements."], "members": [{"member": "e⁻ + SiCpCl3 → SiCpCl2 + Cl⁻ (X = Cp)", "ωB97M-V": 1.26, "PBE0-D3(BJ)": 1.12, "r²SCAN-D4": 1.06, "B2GP-PLYP-D3(BJ)": 1.19, "CCSD(T)": 1.25}, {"member": "e⁻ + Si(allyl)Cl3 → Si(allyl)Cl2 + Cl⁻ (X = allyl, allyl)", "ωB97M-V": 1.27, "PBE0-D3(BJ)": 1.14, "r²SCAN-D4": 1.07, "B2GP-PLYP-D3(BJ)": 1.2, "CCSD(T)": 1.26}, {"member": "e⁻ + SiHCl3 → SiHCl2 + Cl⁻ (X = H)", "ωB97M-V": 1.2, "PBE0-D3(BJ)": 1.09, "r²SCAN-D4": 1.03, "B2GP-PLYP-D3(BJ)": 1.14, "CCSD(T)": 1.21}, {"member": "e⁻ + SiMeCl3 → SiMeCl2 + Cl⁻ (X = Me)", "ωB97M-V": 1.29, "PBE0-D3(BJ)": 1.17, "r²SCAN-D4": 1.11, "B2GP-PLYP-D3(BJ)": 1.22, "CCSD(T)": 1.28}, {"member": "e⁻ + SiEtCl3 → SiEtCl2 + Cl⁻ (X = Et)", "ωB97M-V": 1.3, "PBE0-D3(BJ)": 1.17, "r²SCAN-D4": 1.11, "B2GP-PLYP-D3(BJ)": 1.22, "CCSD(T)": 1.28}, {"member": "e⁻ + Si(nPr)Cl3 → Si(nPr)Cl2 + Cl⁻ (X = nPr, propyl)", "ωB97M-V": 1.3, "PBE0-D3(BJ)": 1.17, "r²SCAN-D4": 1.11, "B2GP-PLYP-D3(BJ)": 1.22, "CCSD(T)": 1.28}, {"member": "e⁻ + Si(iPr)Cl3 → Si(iPr)Cl2 + Cl⁻ (X = iPr, isopropyl)", "ωB97M-V": 1.3, "PBE0-D3(BJ)": 1.17, "r²SCAN-D4": 1.11, "B2GP-PLYP-D3(BJ)": 1.23, "CCSD(T)": 1.28}, {"member": "e⁻ + Si(nBu)Cl3 → Si(nBu)Cl2 + Cl⁻ (X = nBu, butyl)", "ωB97M-V": 1.3, "PBE0-D3(BJ)": 1.17, "r²SCAN-D4": 1.11, "B2GP-PLYP-D3(BJ)": 1.23, "CCSD(T)": 1.29}, {"member": "e⁻ + Si(iBu)Cl3 → Si(iBu)Cl2 + Cl⁻ (X = iBu, isobutyl)", "ωB97M-V": 1.27, "PBE0-D3(BJ)": 1.13, "r²SCAN-D4": 1.07, "B2GP-PLYP-D3(BJ)": 1.19, "CCSD(T)": 1.25}, {"member": "e⁻ + Si(tBu)Cl3 → Si(tBu)Cl2 + Cl⁻ (X = tBu, tert-butyl)", "ωB97M-V": 1.3, "PBE0-D3(BJ)": 1.16, "r²SCAN-D4": 1.1, "B2GP-PLYP-D3(BJ)": 1.23, "CCSD(T)": 1.28}, {"member": "e⁻ + Si(CH2tBu)Cl3 → Si(CH2tBu)Cl2 + Cl⁻ (X = CH2tBu, neopentyl)", "ωB97M-V": 1.24, "PBE0-D3(BJ)": 1.1, "r²SCAN-D4": 1.04, "B2GP-PLYP-D3(BJ)": 1.16, "CCSD(T)": 1.22}, {"member": "e⁻ + Si(CH2SiMe3)Cl3 → Si(CH2SiMe3)Cl2 + Cl⁻ (X = CH2SiMe3, trimethylsilylmethyl)", "ωB97M-V": 1.28, "PBE0-D3(BJ)": 1.14, "r²SCAN-D4": 1.08, "B2GP-PLYP-D3(BJ)": 1.2, "CCSD(T)": 1.26}, {"member": "e⁻ + Si(CH2Ph)Cl3 → Si(CH2Ph)Cl2 + Cl⁻ (X = CH2Ph, benzyl)", "ωB97M-V": 1.28, "PBE0-D3(BJ)": 1.14, "r²SCAN-D4": 1.08, "B2GP-PLYP-D3(BJ)": 1.21}, {"member": "e⁻ + Si(CF3)Cl3 → Si(CF3)Cl2 + Cl⁻ (X = CF3, trifluoromethyl)", "ωB97M-V": 1.22, "PBE0-D3(BJ)": 1.1, "r²SCAN-D4": 1.04, "B2GP-PLYP-D3(BJ)": 1.16, "CCSD(T)": 1.23}, {"member": "e⁻ + Si(vinyl)Cl3 → Si(vinyl)Cl2 + Cl⁻ (X = vinyl, vinyl)", "ωB97M-V": 1.24, "PBE0-D3(BJ)": 1.1, "r²SCAN-D4": 1.03, "B2GP-PLYP-D3(BJ)": 1.17, "CCSD(T)": 1.23}, {"member": "e⁻ + SiPhCl3 → SiPhCl2 + Cl⁻ (X = Ph)", "ωB97M-V": 1.23, "PBE0-D3(BJ)": 1.1, "r²SCAN-D4": 1.03, "B2GP-PLYP-D3(BJ)": 1.17, "CCSD(T)": 1.22}, {"member": "e⁻ + Si(SiH3)Cl3 → Si(SiH3)Cl2 + Cl⁻ (X = SiH3, silyl)", "ωB97M-V": 1.07, "PBE0-D3(BJ)": 0.97, "r²SCAN-D4": 0.92, "B2GP-PLYP-D3(BJ)": 1.03, "CCSD(T)": 1.08}, {"member": "e⁻ + Si(SiMe3)Cl3 → Si(SiMe3)Cl2 + Cl⁻ (X = SiMe3, trimethylsilyl)", "ωB97M-V": 1.09, "PBE0-D3(BJ)": 1.0, "r²SCAN-D4": 0.94, "B2GP-PLYP-D3(BJ)": 1.05, "CCSD(T)": 1.1}, {"member": "e⁻ + Si2Cl6 → Si(SiCl3)Cl2 + Cl⁻ (X = SiCl3, trichlorosilyl)", "ωB97M-V": 1.06, "PBE0-D3(BJ)": 0.97, "r²SCAN-D4": 0.91, "B2GP-PLYP-D3(BJ)": 1.02, "CCSD(T)": 1.08}, {"member": "e⁻ + Si(GeH3)Cl3 → Si(GeH3)Cl2 + Cl⁻ (X = GeH3, germyl)", "ωB97M-V": 1.07, "PBE0-D3(BJ)": 0.97, "r²SCAN-D4": 0.91, "B2GP-PLYP-D3(BJ)": 1.02, "CCSD(T)": 1.08}, {"member": "e⁻ + SiFCl3 → SiFCl2 + Cl⁻ (X = F)", "ωB97M-V": 1.29, "PBE0-D3(BJ)": 1.16, "r²SCAN-D4": 1.11, "B2GP-PLYP-D3(BJ)": 1.21, "CCSD(T)": 1.3}, {"member": "e⁻ + SiCl4 → SiCl3 + Cl⁻ (X = Cl)", "ωB97M-V": 1.15, "PBE0-D3(BJ)": 1.03, "r²SCAN-D4": 0.96, "B2GP-PLYP-D3(BJ)": 1.08, "CCSD(T)": 1.16}, {"member": "e⁻ + SiCl3Br → SiCl2Br + Cl⁻ (X = Br)", "ωB97M-V": 1.09, "PBE0-D3(BJ)": 0.97, "r²SCAN-D4": 0.9, "B2GP-PLYP-D3(BJ)": 1.02, "CCSD(T)": 1.1}, {"member": "e⁻ + SiCl3I → SiCl2I + Cl⁻ (X = I)", "ωB97M-V": 1.02, "PBE0-D3(BJ)": 0.9, "r²SCAN-D4": 0.82, "B2GP-PLYP-D3(BJ)": 0.95, "CCSD(T)": 1.01}, {"member": "e⁻ + SiCl3(NCO) → SiCl2(NCO) + Cl⁻ (X = NCO, isocyanato)", "ωB97M-V": 1.25, "PBE0-D3(BJ)": 1.11, "r²SCAN-D4": 1.04, "B2GP-PLYP-D3(BJ)": 1.17, "CCSD(T)": 1.25}, {"member": "e⁻ + SiCl3(NH2) → SiCl2(NH2) + Cl⁻ (X = NH2, amido)", "ωB97M-V": 1.25, "PBE0-D3(BJ)": 1.12, "r²SCAN-D4": 1.04, "B2GP-PLYP-D3(BJ)": 1.17, "CCSD(T)": 1.24}, {"member": "e⁻ + SiCl3(NHMe) → SiCl2(NHMe) + Cl⁻ (X = NHMe, methylamido)", "ωB97M-V": 1.25, "PBE0-D3(BJ)": 1.12, "r²SCAN-D4": 1.04, "B2GP-PLYP-D3(BJ)": 1.18, "CCSD(T)": 1.25}, {"member": "e⁻ + SiCl3(NHtBu) → SiCl2(NHtBu) + Cl⁻ (X = NHtBu, tert-butylamido)", "ωB97M-V": 1.26, "PBE0-D3(BJ)": 1.11, "r²SCAN-D4": 1.05, "B2GP-PLYP-D3(BJ)": 1.18, "CCSD(T)": 1.25}, {"member": "e⁻ + SiCl3(NMe2) → SiCl2(NMe2) + Cl⁻ (X = NMe2, dimethylamido)", "ωB97M-V": 1.22, "PBE0-D3(BJ)": 1.09, "r²SCAN-D4": 1.01, "B2GP-PLYP-D3(BJ)": 1.15, "CCSD(T)": 1.22}, {"member": "e⁻ + SiCl3(NEtMe) → SiCl2(NEtMe) + Cl⁻ (X = NEtMe, ethylmethylamido)", "ωB97M-V": 1.23, "PBE0-D3(BJ)": 1.09, "r²SCAN-D4": 1.01, "B2GP-PLYP-D3(BJ)": 1.16, "CCSD(T)": 1.22}, {"member": "e⁻ + SiCl3(NEt2) → SiCl2(NEt2) + Cl⁻ (X = NEt2, diethylamido)", "ωB97M-V": 1.24, "PBE0-D3(BJ)": 1.1, "r²SCAN-D4": 1.03, "B2GP-PLYP-D3(BJ)": 1.17, "CCSD(T)": 1.23}, {"member": "e⁻ + SiCl3(NiPr2) → SiCl2(NiPr2) + Cl⁻ (X = NiPr2, diisopropylamido)", "ωB97M-V": 1.26, "PBE0-D3(BJ)": 1.12, "r²SCAN-D4": 1.04, "B2GP-PLYP-D3(BJ)": 1.19}, {"member": "e⁻ + SiCl3(NSi2H6) → SiCl2(NSi2H6) + Cl⁻ (X = NSi2H6, disilylamido)", "ωB97M-V": 1.28, "PBE0-D3(BJ)": 1.15, "r²SCAN-D4": 1.06, "B2GP-PLYP-D3(BJ)": 1.21, "CCSD(T)": 1.26}, {"member": "e⁻ + SiCl3(hmds) → SiCl2(hmds) + Cl⁻ (X = hmds, bis(trimethylsilyl)amido)", "ωB97M-V": 1.17, "PBE0-D3(BJ)": 1.02, "r²SCAN-D4": 0.92, "B2GP-PLYP-D3(BJ)": 1.09}, {"member": "e⁻ + SiCl3(OH) → SiCl2(OH) + Cl⁻ (X = OH, hydroxo)", "ωB97M-V": 1.28, "PBE0-D3(BJ)": 1.16, "r²SCAN-D4": 1.09, "B2GP-PLYP-D3(BJ)": 1.21, "CCSD(T)": 1.29}, {"member": "e⁻ + SiCl3(OMe) → SiCl2(OMe) + Cl⁻ (X = OMe, methoxo)", "ωB97M-V": 1.31, "PBE0-D3(BJ)": 1.18, "r²SCAN-D4": 1.11, "B2GP-PLYP-D3(BJ)": 1.24, "CCSD(T)": 1.31}, {"member": "e⁻ + SiCl3(OiPr) → SiCl2(OiPr) + Cl⁻ (X = OiPr, isopropoxo)", "ωB97M-V": 1.32, "PBE0-D3(BJ)": 1.18, "r²SCAN-D4": 1.12, "B2GP-PLYP-D3(BJ)": 1.24, "CCSD(T)": 1.32}, {"member": "e⁻ + SiCl3(OtBu) → SiCl2(OtBu) + Cl⁻ (X = OtBu, tert-butoxo)", "ωB97M-V": 1.3, "PBE0-D3(BJ)": 1.16, "r²SCAN-D4": 1.09, "B2GP-PLYP-D3(BJ)": 1.22, "CCSD(T)": 1.29}, {"member": "e⁻ + SiCl3(OCH2CF3) → SiCl2(OCH2CF3) + Cl⁻ (X = OCH2CF3, 2,2,2-trifluoroethoxo)", "ωB97M-V": 1.27, "PBE0-D3(BJ)": 1.15, "r²SCAN-D4": 1.08, "B2GP-PLYP-D3(BJ)": 1.2}, {"member": "e⁻ + SiCl3(OPh) → SiCl2(OPh) + Cl⁻ (X = OPh, phenoxo)", "ωB97M-V": 1.31, "PBE0-D3(BJ)": 1.17, "r²SCAN-D4": 1.1, "B2GP-PLYP-D3(BJ)": 1.24}, {"member": "e⁻ + SiCl3(OSiH3) → SiCl2(OSiH3) + Cl⁻ (X = OSiH3, siloxo)", "ωB97M-V": 1.31, "PBE0-D3(BJ)": 1.18, "r²SCAN-D4": 1.11, "B2GP-PLYP-D3(BJ)": 1.23, "CCSD(T)": 1.31}, {"member": "e⁻ + SiCl3(OSiMe3) → SiCl2(OSiMe3) + Cl⁻ (X = OSiMe3, trimethylsiloxo)", "ωB97M-V": 1.32, "PBE0-D3(BJ)": 1.19, "r²SCAN-D4": 1.13, "B2GP-PLYP-D3(BJ)": 1.25, "CCSD(T)": 1.32}, {"member": "e⁻ + SiCl3(SH) → SiCl2(SH) + Cl⁻ (X = SH, sulfanyl)", "ωB97M-V": 1.11, "PBE0-D3(BJ)": 0.99, "r²SCAN-D4": 0.92, "B2GP-PLYP-D3(BJ)": 1.04, "CCSD(T)": 1.11}, {"member": "e⁻ + SiCl3(StBu) → SiCl2(StBu) + Cl⁻ (X = StBu, tert-butanethiolato)", "ωB97M-V": 1.1, "PBE0-D3(BJ)": 0.96, "r²SCAN-D4": 0.9, "B2GP-PLYP-D3(BJ)": 1.03, "CCSD(T)": 1.09}, {"member": "e⁻ + SiCl3(O2CH) → SiCl2(O2CH) + Cl⁻ (X = O2CH, formato)", "ωB97M-V": 1.25, "PBE0-D3(BJ)": 1.12, "r²SCAN-D4": 1.05, "B2GP-PLYP-D3(BJ)": 1.18, "CCSD(T)": 1.26}, {"member": "e⁻ + SiCl3(OAc) → SiCl2(OAc) + Cl⁻ (X = OAc, acetato)", "ωB97M-V": 1.25, "PBE0-D3(BJ)": 1.11, "r²SCAN-D4": 1.05, "B2GP-PLYP-D3(BJ)": 1.18, "CCSD(T)": 1.26}, {"member": "e⁻ + SiCl3(acac) → SiCl2(acac) + Cl⁻ (X = acac, acetylacetonato)", "ωB97M-V": -0.65, "PBE0-D3(BJ)": -0.68, "r²SCAN-D4": -0.74, "B2GP-PLYP-D3(BJ)": -0.63}, {"member": "e⁻ + SiCl3(hfac) → SiCl2(hfac) + Cl⁻ (X = hfac, hexafluoroacetylacetonato)", "ωB97M-V": -1.11, "PBE0-D3(BJ)": -1.21, "r²SCAN-D4": -1.27, "B2GP-PLYP-D3(BJ)": -1.04}, {"member": "e⁻ + SiCl3(Me-amd) → SiCl2(Me-amd) + Cl⁻ (X = Me-amd, N,N'-dimethylacetamidinato)", "ωB97M-V": 1.11, "PBE0-D3(BJ)": 0.99, "r²SCAN-D4": 0.89, "B2GP-PLYP-D3(BJ)": 1.07}, {"member": "e⁻ + SiCl3(iPr-amd) → SiCl2(iPr-amd) + Cl⁻ (X = iPr-amd, N,N'-diisopropylacetamidinato)", "ωB97M-V": 1.02, "PBE0-D3(BJ)": 0.89, "r²SCAN-D4": 0.78, "B2GP-PLYP-D3(BJ)": 0.97}, {"member": "e⁻ + SiCl3(dmae) → SiCl2(dmae) + Cl⁻ (X = dmae, 2-dimethylaminoethoxo)", "ωB97M-V": 1.02, "PBE0-D3(BJ)": 0.86, "r²SCAN-D4": 0.79, "B2GP-PLYP-D3(BJ)": 0.97}, {"member": "e⁻ + SiCl3(dmp) → SiCl2(dmp) + Cl⁻ (X = dmp, 3-dimethylaminopropyl)", "ωB97M-V": 1.02, "PBE0-D3(BJ)": 0.85, "r²SCAN-D4": 0.78, "B2GP-PLYP-D3(BJ)": 0.94}], "agreement": {"margin": 0.05, "all methods": {"on_each_member's_sign": {"agree": 52, "disagree": 0}, "on_each_pair's_order": {"agree": 722, "disagree": 0, "too_close_to_tell": 604}}, "PBE0-D3(BJ) against ωB97M-V": {"on_each_member's_sign": {"agree": 52, "disagree": 0}, "on_each_pair's_order": {"agree": 766, "disagree": 0, "too_close_to_tell": 560}, "mean_difference": -0.128, "mean_absolute_difference_as_percent_of_the_mean_size": 10.6, "mean_absolute_difference_in_changes_between_members_as_percent_of_their_mean_size": 7.8}, "r²SCAN-D4 against ωB97M-V": {"on_each_member's_sign": {"agree": 52, "disagree": 0}, "on_each_pair's_order": {"agree": 757, "disagree": 0, "too_close_to_tell": 569}, "mean_difference": -0.196, "mean_absolute_difference_as_percent_of_the_mean_size": 16.3, "mean_absolute_difference_in_changes_between_members_as_percent_of_their_mean_size": 10.4}, "B2GP-PLYP-D3(BJ) against ωB97M-V": {"on_each_member's_sign": {"agree": 52, "disagree": 0}, "on_each_pair's_order": {"agree": 755, "disagree": 0, "too_close_to_tell": 571}, "mean_difference": -0.0642, "mean_absolute_difference_as_percent_of_the_mean_size": 5.6, "mean_absolute_difference_in_changes_between_members_as_percent_of_their_mean_size": 7.6}, "CCSD(T) against ωB97M-V": {"on_each_member's_sign": {"agree": 41, "disagree": 0}, "on_each_pair's_order": {"agree": 397, "disagree": 0, "too_close_to_tell": 423}, "mean_difference": -0.0039, "mean_absolute_difference_as_percent_of_the_mean_size": 0.8, "mean_absolute_difference_in_changes_between_members_as_percent_of_their_mean_size": 14.6}}}, {"quantity": "the threshold at 0 K of dissociative ionisation, in eV", "methods_and_checks": ["A threshold is the least energy that an electron has to bring for the parts at rest, with no barrier or resonance calculated, and a negative one means that the step gives out energy. Single points in PySCF, in a triple-zeta basis with diffuse functions (quadruple zeta for CCSD(T)), on ωB97X-D3(BJ) structures, with a shared spin–orbit shift and, unless the value is vertical, zero-point energy. A member may never have been made. Each ion has the lowest form that any start reached. Other isomers weren't searched for, and may lie lower. The check that follows covers only the members that are marked as within it. On 16 measured thresholds of dissociative ionisation (of halomethanes, three hydrides and three carbonyls), ωB97M-V is off by a mean of 0.25 eV (2.1%), which passes the limit of 3% that was set beforehand, as do its trends."], "members": [{"member": "e⁻ + SiCpCl3 → SiCpCl2⁺ (rearranged) + Cl + 2 e⁻ (X = Cp)", "note": "SiCpCl2⁺ has 1 new Si–C contact at a bonding distance (1.92 Å). So this value isn't comparable with an intact ion's.", "ωB97M-V": 11.2, "PBE0-D3(BJ)": 11.08, "r²SCAN-D4": 11.08, "B2GP-PLYP-D3(BJ)": 11.14, "CCSD(T)": 11.27}, {"member": "e⁻ + Si(allyl)Cl3 → Si(allyl)Cl2⁺ (rearranged) + Cl + 2 e⁻ (X = allyl, allyl)", "note": "Si(allyl)Cl2⁺ has 1 new Si–C contact at a bonding distance (2.15 Å). So this value isn't comparable with an intact ion's.", "ωB97M-V": 11.72, "PBE0-D3(BJ)": 11.68, "r²SCAN-D4": 11.71, "B2GP-PLYP-D3(BJ)": 11.72, "CCSD(T)": 11.8}, {"member": "e⁻ + SiHCl3 → SiHCl2⁺ + Cl + 2 e⁻ (X = H)", "ωB97M-V": 12.47, "PBE0-D3(BJ)": 12.51, "r²SCAN-D4": 12.53, "B2GP-PLYP-D3(BJ)": 12.41, "CCSD(T)": 12.5}, {"member": "e⁻ + SiMeCl3 → SiMeCl2⁺ + Cl + 2 e⁻ (X = Me)", "ωB97M-V": 12.01, "PBE0-D3(BJ)": 12.01, "r²SCAN-D4": 12.04, "B2GP-PLYP-D3(BJ)": 11.96, "CCSD(T)": 12.06}, {"member": "e⁻ + SiEtCl3 → SiEtCl2⁺ + Cl + 2 e⁻ (X = Et)", "ωB97M-V": 11.91, "PBE0-D3(BJ)": 11.89, "r²SCAN-D4": 11.92, "B2GP-PLYP-D3(BJ)": 11.85, "CCSD(T)": 11.96}, {"member": "e⁻ + Si(nPr)Cl3 → Si(nPr)Cl2⁺ + Cl + 2 e⁻ (X = nPr, propyl)", "ωB97M-V": 11.76, "PBE0-D3(BJ)": 11.73, "r²SCAN-D4": 11.77, "B2GP-PLYP-D3(BJ)": 11.73, "CCSD(T)": 11.83}, {"member": "e⁻ + Si(iPr)Cl3 → Si(iPr)Cl2⁺ + Cl + 2 e⁻ (X = iPr, isopropyl)", "ωB97M-V": 11.86, "PBE0-D3(BJ)": 11.83, "r²SCAN-D4": 11.86, "B2GP-PLYP-D3(BJ)": 11.8, "CCSD(T)": 11.9}, {"member": "e⁻ + Si(nBu)Cl3 → Si(nBu)Cl2⁺ + Cl + 2 e⁻ (X = nBu, butyl)", "ωB97M-V": 11.52, "PBE0-D3(BJ)": 11.45, "r²SCAN-D4": 11.48, "B2GP-PLYP-D3(BJ)": 11.49, "CCSD(T)": 11.6}, {"member": "e⁻ + Si(iBu)Cl3 → Si(iBu)Cl2⁺ + Cl + 2 e⁻ (X = iBu, isobutyl)", "ωB97M-V": 11.65, "PBE0-D3(BJ)": 11.61, "r²SCAN-D4": 11.65, "B2GP-PLYP-D3(BJ)": 11.61, "CCSD(T)": 11.72}, {"member": "e⁻ + Si(tBu)Cl3 → Si(tBu)Cl2⁺ + Cl + 2 e⁻ (X = tBu, tert-butyl)", "ωB97M-V": 11.79, "PBE0-D3(BJ)": 11.74, "r²SCAN-D4": 11.76, "B2GP-PLYP-D3(BJ)": 11.72, "CCSD(T)": 11.83}, {"member": "e⁻ + Si(CH2tBu)Cl3 → Si(CH2tBu)Cl2⁺ + Cl + 2 e⁻ (X = CH2tBu, neopentyl)", "ωB97M-V": 11.56, "PBE0-D3(BJ)": 11.5, "r²SCAN-D4": 11.55, "B2GP-PLYP-D3(BJ)": 11.52, "CCSD(T)": 11.63}, {"member": "e⁻ + Si(CH2SiMe3)Cl3 → Si(CH2SiMe3)Cl2⁺ + Cl + 2 e⁻ (X = CH2SiMe3, trimethylsilylmethyl)", "ωB97M-V": 11.44, "PBE0-D3(BJ)": 11.39, "r²SCAN-D4": 11.41, "B2GP-PLYP-D3(BJ)": 11.39, "CCSD(T)": 11.5}, {"member": "e⁻ + Si(CH2Ph)Cl3 → Si(CH2Ph)Cl2⁺ (rearranged) + Cl + 2 e⁻ (X = CH2Ph, benzyl)", "note": "Si(CH2Ph)Cl2⁺ has 1 new Si–C contact at a bonding distance (2.08 Å). So this value isn't comparable with an intact ion's.", "ωB97M-V": 11.49, "PBE0-D3(BJ)": 11.41, "r²SCAN-D4": 11.45, "B2GP-PLYP-D3(BJ)": 11.48}, {"member": "e⁻ + Si(CF3)Cl3 → Si(CF3)Cl2⁺ + Cl + 2 e⁻ (X = CF3, trifluoromethyl)", "ωB97M-V": 12.94, "PBE0-D3(BJ)": 12.89, "r²SCAN-D4": 12.92, "B2GP-PLYP-D3(BJ)": 12.89, "CCSD(T)": 12.99}, {"member": "e⁻ + Si(vinyl)Cl3 → Si(vinyl)Cl2⁺ + Cl + 2 e⁻ (X = vinyl, vinyl)", "ωB97M-V": 11.8, "PBE0-D3(BJ)": 11.79, "r²SCAN-D4": 11.81, "B2GP-PLYP-D3(BJ)": 11.73, "CCSD(T)": 11.86}, {"member": "e⁻ + SiPhCl3 → SiPhCl2⁺ + Cl + 2 e⁻ (X = Ph)", "ωB97M-V": 11.51, "PBE0-D3(BJ)": 11.46, "r²SCAN-D4": 11.47, "B2GP-PLYP-D3(BJ)": 11.41, "CCSD(T)": 11.55}, {"member": "e⁻ + Si(SiH3)Cl3 → Si(SiH3)Cl2⁺ + Cl + 2 e⁻ (X = SiH3, silyl)", "ωB97M-V": 11.8, "PBE0-D3(BJ)": 11.84, "r²SCAN-D4": 11.88, "B2GP-PLYP-D3(BJ)": 11.75, "CCSD(T)": 11.85}, {"member": "e⁻ + Si(SiMe3)Cl3 → Si(SiMe3)Cl2⁺ + Cl + 2 e⁻ (X = SiMe3, trimethylsilyl)", "ωB97M-V": 11.29, "PBE0-D3(BJ)": 11.31, "r²SCAN-D4": 11.34, "B2GP-PLYP-D3(BJ)": 11.27, "CCSD(T)": 11.38}, {"member": "e⁻ + Si2Cl6 → Si(SiCl3)Cl2⁺ + Cl + 2 e⁻ (X = SiCl3, trichlorosilyl)", "ωB97M-V": 12.1, "PBE0-D3(BJ)": 12.1, "r²SCAN-D4": 12.12, "B2GP-PLYP-D3(BJ)": 12.05, "CCSD(T)": 12.14}, {"member": "e⁻ + Si(GeH3)Cl3 → Si(GeH3)Cl2⁺ + Cl + 2 e⁻ (X = GeH3, germyl)", "ωB97M-V": 11.77, "PBE0-D3(BJ)": 11.79, "r²SCAN-D4": 11.84, "B2GP-PLYP-D3(BJ)": 11.72, "CCSD(T)": 11.82}, {"member": "e⁻ + SiFCl3 → SiFCl2⁺ + Cl + 2 e⁻ (X = F)", "ωB97M-V": 12.91, "PBE0-D3(BJ)": 12.94, "r²SCAN-D4": 12.96, "B2GP-PLYP-D3(BJ)": 12.85, "CCSD(T)": 12.94}, {"member": "e⁻ + SiCl4 → SiCl3⁺ + Cl + 2 e⁻ (X = Cl)", "ωB97M-V": 12.49, "PBE0-D3(BJ)": 12.5, "r²SCAN-D4": 12.51, "B2GP-PLYP-D3(BJ)": 12.43, "CCSD(T)": 12.52}, {"member": "e⁻ + SiCl3Br → SiCl2Br⁺ + Cl + 2 e⁻ (X = Br)", "ωB97M-V": 12.35, "PBE0-D3(BJ)": 12.35, "r²SCAN-D4": 12.35, "B2GP-PLYP-D3(BJ)": 12.27, "CCSD(T)": 12.36}, {"member": "e⁻ + SiCl3I → SiCl2I⁺ + Cl + 2 e⁻ (X = I)", "ωB97M-V": 12.14, "PBE0-D3(BJ)": 12.11, "r²SCAN-D4": 12.11, "B2GP-PLYP-D3(BJ)": 12.02, "CCSD(T)": 12.1}, {"member": "e⁻ + SiCl3(NCO) → SiCl2(NCO)⁺ + Cl + 2 e⁻ (X = NCO, isocyanato)", "ωB97M-V": 12.34, "PBE0-D3(BJ)": 12.36, "r²SCAN-D4": 12.37, "B2GP-PLYP-D3(BJ)": 12.29, "CCSD(T)": 12.39}, {"member": "e⁻ + SiCl3(NH2) → SiCl2(NH2)⁺ + Cl + 2 e⁻ (X = NH2, amido)", "ωB97M-V": 11.71, "PBE0-D3(BJ)": 11.72, "r²SCAN-D4": 11.72, "B2GP-PLYP-D3(BJ)": 11.64, "CCSD(T)": 11.73}, {"member": "e⁻ + SiCl3(NHtBu) → SiCl2(NHtBu)⁺ + Cl + 2 e⁻ (X = NHtBu, tert-butylamido)", "ωB97M-V": 11.38, "PBE0-D3(BJ)": 11.34, "r²SCAN-D4": 11.35, "B2GP-PLYP-D3(BJ)": 11.27, "CCSD(T)": 11.38}, {"member": "e⁻ + SiCl3(NMe2) → SiCl2(NMe2)⁺ + Cl + 2 e⁻ (X = NMe2, dimethylamido)", "ωB97M-V": 11.36, "PBE0-D3(BJ)": 11.34, "r²SCAN-D4": 11.33, "B2GP-PLYP-D3(BJ)": 11.24, "CCSD(T)": 11.34}, {"member": "e⁻ + SiCl3(NEtMe) → SiCl2(NEtMe)⁺ + Cl + 2 e⁻ (X = NEtMe, ethylmethylamido)", "ωB97M-V": 11.31, "PBE0-D3(BJ)": 11.27, "r²SCAN-D4": 11.27, "B2GP-PLYP-D3(BJ)": 11.19, "CCSD(T)": 11.28}, {"member": "e⁻ + SiCl3(NEt2) → SiCl2(NEt2)⁺ + Cl + 2 e⁻ (X = NEt2, diethylamido)", "ωB97M-V": 11.25, "PBE0-D3(BJ)": 11.21, "r²SCAN-D4": 11.2, "B2GP-PLYP-D3(BJ)": 11.12, "CCSD(T)": 11.22}, {"member": "e⁻ + SiCl3(NiPr2) → SiCl2(NiPr2)⁺ + Cl + 2 e⁻ (X = NiPr2, diisopropylamido)", "ωB97M-V": 11.14, "PBE0-D3(BJ)": 11.08, "r²SCAN-D4": 11.08, "B2GP-PLYP-D3(BJ)": 11.0}, {"member": "e⁻ + SiCl3(NSi2H6) → SiCl2(NSi2H6)⁺ + Cl + 2 e⁻ (X = NSi2H6, disilylamido)", "ωB97M-V": 11.64, "PBE0-D3(BJ)": 11.63, "r²SCAN-D4": 11.65, "B2GP-PLYP-D3(BJ)": 11.54, "CCSD(T)": 11.63}, {"member": "e⁻ + SiCl3(hmds) → SiCl2(hmds)⁺ (rearranged) + Cl + 2 e⁻ (X = hmds, bis(trimethylsilyl)amido)", "note": "SiCl2(hmds)⁺ has 1 stretched or broken C–Si bond (4.02 Å), 2 new Si–C contacts at a bonding distance (1.83, 2.03 Å) and 1 new Si–Si contact at a bonding distance (2.52 Å). So this value isn't comparable with an intact ion's.", "ωB97M-V": 10.16, "PBE0-D3(BJ)": 10.04, "r²SCAN-D4": 10.1, "B2GP-PLYP-D3(BJ)": 10.17}, {"member": "e⁻ + SiCl3(OH) → SiCl2(OH)⁺ + Cl + 2 e⁻ (X = OH, hydroxo)", "ωB97M-V": 12.26, "PBE0-D3(BJ)": 12.28, "r²SCAN-D4": 12.29, "B2GP-PLYP-D3(BJ)": 12.19, "CCSD(T)": 12.29}, {"member": "e⁻ + SiCl3(OMe) → SiCl2(OMe)⁺ + Cl + 2 e⁻ (X = OMe, methoxo)", "ωB97M-V": 12.04, "PBE0-D3(BJ)": 12.05, "r²SCAN-D4": 12.06, "B2GP-PLYP-D3(BJ)": 11.95, "CCSD(T)": 12.05}, {"member": "e⁻ + SiCl3(OiPr) → SiCl2(OiPr)⁺ + Cl + 2 e⁻ (X = OiPr, isopropoxo)", "ωB97M-V": 11.84, "PBE0-D3(BJ)": 11.83, "r²SCAN-D4": 11.84, "B2GP-PLYP-D3(BJ)": 11.75, "CCSD(T)": 11.87}, {"member": "e⁻ + SiCl3(OtBu) → SiCl2(OtBu)⁺ + Cl + 2 e⁻ (X = OtBu, tert-butoxo)", "ωB97M-V": 11.72, "PBE0-D3(BJ)": 11.7, "r²SCAN-D4": 11.7, "B2GP-PLYP-D3(BJ)": 11.61, "CCSD(T)": 11.73}, {"member": "e⁻ + SiCl3(OCH2CF3) → SiCl2(OCH2CF3)⁺ (rearranged) + Cl + 2 e⁻ (X = OCH2CF3, 2,2,2-trifluoroethoxo)", "note": "SiCl2(OCH2CF3)⁺ has 1 stretched or broken C–F bond (3.01 Å) and 1 new Si–F contact at a bonding distance (1.59 Å). So this value isn't comparable with an intact ion's.", "ωB97M-V": 11.4, "PBE0-D3(BJ)": 11.45, "r²SCAN-D4": 11.36, "B2GP-PLYP-D3(BJ)": 11.37}, {"member": "e⁻ + SiCl3(OPh) → SiCl2(OPh)⁺ + Cl + 2 e⁻ (X = OPh, phenoxo)", "ωB97M-V": 12.03, "PBE0-D3(BJ)": 12.02, "r²SCAN-D4": 12.03, "B2GP-PLYP-D3(BJ)": 11.95}, {"member": "e⁻ + SiCl3(OSiH3) → SiCl2(OSiH3)⁺ + Cl + 2 e⁻ (X = OSiH3, siloxo)", "ωB97M-V": 12.06, "PBE0-D3(BJ)": 12.07, "r²SCAN-D4": 12.11, "B2GP-PLYP-D3(BJ)": 11.98, "CCSD(T)": 12.08}, {"member": "e⁻ + SiCl3(OSiMe3) → SiCl2(OSiMe3)⁺ + Cl + 2 e⁻ (X = OSiMe3, trimethylsiloxo)", "ωB97M-V": 11.76, "PBE0-D3(BJ)": 11.74, "r²SCAN-D4": 11.76, "B2GP-PLYP-D3(BJ)": 11.68, "CCSD(T)": 11.79}, {"member": "e⁻ + SiCl3(SH) → SiCl2(SH)⁺ + Cl + 2 e⁻ (X = SH, sulfanyl)", "ωB97M-V": 11.98, "PBE0-D3(BJ)": 11.98, "r²SCAN-D4": 11.98, "B2GP-PLYP-D3(BJ)": 11.9, "CCSD(T)": 12.0}, {"member": "e⁻ + SiCl3(StBu) → SiCl2(StBu)⁺ + Cl + 2 e⁻ (X = StBu, tert-butanethiolato)", "ωB97M-V": 11.44, "PBE0-D3(BJ)": 11.38, "r²SCAN-D4": 11.37, "B2GP-PLYP-D3(BJ)": 11.33, "CCSD(T)": 11.45}, {"member": "e⁻ + SiCl3(O2CH) → SiCl2(O2CH)⁺ (rearranged) + Cl + 2 e⁻ (X = O2CH, formato)", "note": "SiCl2(O2CH)⁺ has 1 new Si–O contact at a bonding distance (1.77 Å). So this value isn't comparable with an intact ion's.", "ωB97M-V": 11.39, "PBE0-D3(BJ)": 11.41, "r²SCAN-D4": 11.45, "B2GP-PLYP-D3(BJ)": 11.42, "CCSD(T)": 11.43}, {"member": "e⁻ + SiCl3(acac) → SiCl2(acac)⁺ + Cl + 2 e⁻ (X = acac, acetylacetonato)", "ωB97M-V": 8.94, "PBE0-D3(BJ)": 8.91, "r²SCAN-D4": 8.93, "B2GP-PLYP-D3(BJ)": 8.85}, {"member": "e⁻ + SiCl3(hfac) → SiCl2(hfac)⁺ + Cl + 2 e⁻ (X = hfac, hexafluoroacetylacetonato)", "ωB97M-V": 10.13, "PBE0-D3(BJ)": 10.02, "r²SCAN-D4": 10.01, "B2GP-PLYP-D3(BJ)": 10.07}, {"member": "e⁻ + SiCl3(Me-amd) → SiCl2(Me-amd)⁺ + Cl + 2 e⁻ (X = Me-amd, N,N'-dimethylacetamidinato)", "ωB97M-V": 9.45, "PBE0-D3(BJ)": 9.43, "r²SCAN-D4": 9.47, "B2GP-PLYP-D3(BJ)": 9.37}, {"member": "e⁻ + SiCl3(iPr-amd) → SiCl2(iPr-amd)⁺ + Cl + 2 e⁻ (X = iPr-amd, N,N'-diisopropylacetamidinato)", "ωB97M-V": 9.08, "PBE0-D3(BJ)": 9.04, "r²SCAN-D4": 9.07, "B2GP-PLYP-D3(BJ)": 9.0}, {"member": "e⁻ + SiCl3(dmae) → SiCl2(dmae)⁺ + Cl + 2 e⁻ (X = dmae, 2-dimethylaminoethoxo)", "ωB97M-V": 9.31, "PBE0-D3(BJ)": 9.28, "r²SCAN-D4": 9.35, "B2GP-PLYP-D3(BJ)": 9.2}, {"member": "e⁻ + SiCl3(dmp) → SiCl2(dmp)⁺ + Cl + 2 e⁻ (X = dmp, 3-dimethylaminopropyl)", "ωB97M-V": 9.05, "PBE0-D3(BJ)": 9.02, "r²SCAN-D4": 9.09, "B2GP-PLYP-D3(BJ)": 8.94}], "agreement": {"margin": 0.05, "all methods": {"on_each_member's_sign": {"agree": 50, "disagree": 0}, "on_each_pair's_order": {"agree": 1112, "disagree": 0, "too_close_to_tell": 113}}, "PBE0-D3(BJ) against ωB97M-V": {"on_each_member's_sign": {"agree": 50, "disagree": 0}, "on_each_pair's_order": {"agree": 1132, "disagree": 0, "too_close_to_tell": 93}, "mean_difference": -0.0228, "mean_absolute_difference_as_percent_of_the_mean_size": 0.3, "mean_absolute_difference_in_changes_between_members_as_percent_of_their_mean_size": 4.6}, "r²SCAN-D4 against ωB97M-V": {"on_each_member's_sign": {"agree": 50, "disagree": 0}, "on_each_pair's_order": {"agree": 1135, "disagree": 0, "too_close_to_tell": 90}, "mean_difference": -0.0038, "mean_absolute_difference_as_percent_of_the_mean_size": 0.3, "mean_absolute_difference_in_changes_between_members_as_percent_of_their_mean_size": 5.1}, "B2GP-PLYP-D3(BJ) against ωB97M-V": {"on_each_member's_sign": {"agree": 50, "disagree": 0}, "on_each_pair's_order": {"agree": 1135, "disagree": 0, "too_close_to_tell": 90}, "mean_difference": -0.0684, "mean_absolute_difference_as_percent_of_the_mean_size": 0.6, "mean_absolute_difference_in_changes_between_members_as_percent_of_their_mean_size": 4.4}, "CCSD(T) against ωB97M-V": {"on_each_member's_sign": {"agree": 39, "disagree": 0}, "on_each_pair's_order": {"agree": 667, "disagree": 0, "too_close_to_tell": 74}, "mean_difference": 0.0333, "mean_absolute_difference_as_percent_of_the_mean_size": 0.3, "mean_absolute_difference_in_changes_between_members_as_percent_of_their_mean_size": 7.5}}}, {"quantity": "the threshold at 0 K of dissociative attachment, with the electron on what remains, in eV", "methods_and_checks": ["A threshold is the least energy that an electron has to bring for the parts at rest, with no barrier or resonance calculated, and a negative one means that the step gives out energy. Single points in PySCF, in a triple-zeta basis with diffuse functions (quadruple zeta for CCSD(T)), on ωB97X-D3(BJ) structures, with a shared spin–orbit shift and, unless the value is vertical, zero-point energy. A member may never have been made. Each ion has the lowest form that any start reached. Other isomers weren't searched for, and may lie lower. Thresholds of attachment aren't checked against measurements."], "members": [{"member": "e⁻ + SiCpCl3 → SiCpCl2⁻ + Cl (X = Cp)", "ωB97M-V": 2.1, "PBE0-D3(BJ)": 2.12, "r²SCAN-D4": 2.17, "B2GP-PLYP-D3(BJ)": 2.11, "CCSD(T)": 2.13}, {"member": "e⁻ + Si(allyl)Cl3 → Si(allyl)Cl2⁻ + Cl (X = allyl, allyl)", "ωB97M-V": 2.39, "PBE0-D3(BJ)": 2.42, "r²SCAN-D4": 2.47, "B2GP-PLYP-D3(BJ)": 2.41, "CCSD(T)": 2.39}, {"member": "e⁻ + SiHCl3 → SiHCl2⁻ + Cl (X = H)", "ωB97M-V": 2.36, "PBE0-D3(BJ)": 2.39, "r²SCAN-D4": 2.47, "B2GP-PLYP-D3(BJ)": 2.4, "CCSD(T)": 2.39}, {"member": "e⁻ + SiMeCl3 → SiMeCl2⁻ + Cl (X = Me)", "ωB97M-V": 2.59, "PBE0-D3(BJ)": 2.64, "r²SCAN-D4": 2.71, "B2GP-PLYP-D3(BJ)": 2.61, "CCSD(T)": 2.58}, {"member": "e⁻ + SiEtCl3 → SiEtCl2⁻ + Cl (X = Et)", "ωB97M-V": 2.59, "PBE0-D3(BJ)": 2.64, "r²SCAN-D4": 2.7, "B2GP-PLYP-D3(BJ)": 2.62, "CCSD(T)": 2.58}, {"member": "e⁻ + Si(nPr)Cl3 → Si(nPr)Cl2⁻ + Cl (X = nPr, propyl)", "ωB97M-V": 2.57, "PBE0-D3(BJ)": 2.62, "r²SCAN-D4": 2.68, "B2GP-PLYP-D3(BJ)": 2.6, "CCSD(T)": 2.56}, {"member": "e⁻ + Si(iPr)Cl3 → Si(iPr)Cl2⁻ + Cl (X = iPr, isopropyl)", "ωB97M-V": 2.55, "PBE0-D3(BJ)": 2.59, "r²SCAN-D4": 2.65, "B2GP-PLYP-D3(BJ)": 2.57, "CCSD(T)": 2.53}, {"member": "e⁻ + Si(nBu)Cl3 → Si(nBu)Cl2⁻ + Cl (X = nBu, butyl)", "ωB97M-V": 2.56, "PBE0-D3(BJ)": 2.61, "r²SCAN-D4": 2.67, "B2GP-PLYP-D3(BJ)": 2.59, "CCSD(T)": 2.55}, {"member": "e⁻ + Si(iBu)Cl3 → Si(iBu)Cl2⁻ + Cl (X = iBu, isobutyl)", "ωB97M-V": 2.54, "PBE0-D3(BJ)": 2.58, "r²SCAN-D4": 2.64, "B2GP-PLYP-D3(BJ)": 2.56, "CCSD(T)": 2.52}, {"member": "e⁻ + Si(tBu)Cl3 → Si(tBu)Cl2⁻ + Cl (X = tBu, tert-butyl)", "ωB97M-V": 2.54, "PBE0-D3(BJ)": 2.58, "r²SCAN-D4": 2.63, "B2GP-PLYP-D3(BJ)": 2.56, "CCSD(T)": 2.51}, {"member": "e⁻ + Si(CH2tBu)Cl3 → Si(CH2tBu)Cl2⁻ + Cl (X = CH2tBu, neopentyl)", "ωB97M-V": 2.51, "PBE0-D3(BJ)": 2.55, "r²SCAN-D4": 2.6, "B2GP-PLYP-D3(BJ)": 2.53, "CCSD(T)": 2.49}, {"member": "e⁻ + Si(CH2SiMe3)Cl3 → Si(CH2SiMe3)Cl2⁻ + Cl (X = CH2SiMe3, trimethylsilylmethyl)", "ωB97M-V": 2.54, "PBE0-D3(BJ)": 2.59, "r²SCAN-D4": 2.64, "B2GP-PLYP-D3(BJ)": 2.56, "CCSD(T)": 2.51}, {"member": "e⁻ + Si(CH2Ph)Cl3 → Si(CH2Ph)Cl2⁻ + Cl (X = CH2Ph, benzyl)", "ωB97M-V": 2.34, "PBE0-D3(BJ)": 2.37, "r²SCAN-D4": 2.42, "B2GP-PLYP-D3(BJ)": 2.36}, {"member": "e⁻ + Si(CF3)Cl3 → Si(CF3)Cl2⁻ + Cl (X = CF3, trifluoromethyl)", "ωB97M-V": 1.65, "PBE0-D3(BJ)": 1.73, "r²SCAN-D4": 1.8, "B2GP-PLYP-D3(BJ)": 1.68, "CCSD(T)": 1.66}, {"member": "e⁻ + Si(vinyl)Cl3 → Si(vinyl)Cl2⁻ + Cl (X = vinyl, vinyl)", "ωB97M-V": 2.42, "PBE0-D3(BJ)": 2.46, "r²SCAN-D4": 2.53, "B2GP-PLYP-D3(BJ)": 2.44, "CCSD(T)": 2.42}, {"member": "e⁻ + SiPhCl3 → SiPhCl2⁻ + Cl (X = Ph)", "ωB97M-V": 2.36, "PBE0-D3(BJ)": 2.41, "r²SCAN-D4": 2.48, "B2GP-PLYP-D3(BJ)": 2.39, "CCSD(T)": 2.35}, {"member": "e⁻ + Si(SiH3)Cl3 → Si(SiH3)Cl2⁻ + Cl (X = SiH3, silyl)", "ωB97M-V": 2.11, "PBE0-D3(BJ)": 2.14, "r²SCAN-D4": 2.21, "B2GP-PLYP-D3(BJ)": 2.16, "CCSD(T)": 2.13}, {"member": "e⁻ + Si(SiMe3)Cl3 → Si(SiMe3)Cl2⁻ + Cl (X = SiMe3, trimethylsilyl)", "ωB97M-V": 2.43, "PBE0-D3(BJ)": 2.49, "r²SCAN-D4": 2.55, "B2GP-PLYP-D3(BJ)": 2.46, "CCSD(T)": 2.4}, {"member": "e⁻ + Si2Cl6 → Si(SiCl3)Cl2⁻ + Cl (X = SiCl3, trichlorosilyl)", "ωB97M-V": 1.42, "PBE0-D3(BJ)": 1.48, "r²SCAN-D4": 1.57, "B2GP-PLYP-D3(BJ)": 1.48, "CCSD(T)": 1.47}, {"member": "e⁻ + Si(GeH3)Cl3 → Si(GeH3)Cl2⁻ + Cl (X = GeH3, germyl)", "ωB97M-V": 2.02, "PBE0-D3(BJ)": 2.06, "r²SCAN-D4": 2.11, "B2GP-PLYP-D3(BJ)": 2.06, "CCSD(T)": 2.03}, {"member": "e⁻ + SiFCl3 → SiFCl2⁻ + Cl (X = F)", "ωB97M-V": 1.95, "PBE0-D3(BJ)": 2.01, "r²SCAN-D4": 2.11, "B2GP-PLYP-D3(BJ)": 2.0, "CCSD(T)": 2.03}, {"member": "e⁻ + SiCl4 → SiCl3⁻ + Cl (X = Cl)", "ωB97M-V": 1.71, "PBE0-D3(BJ)": 1.76, "r²SCAN-D4": 1.84, "B2GP-PLYP-D3(BJ)": 1.75, "CCSD(T)": 1.77}, {"member": "e⁻ + SiCl3Br → SiCl2Br⁻ + Cl (X = Br)", "ωB97M-V": 1.58, "PBE0-D3(BJ)": 1.62, "r²SCAN-D4": 1.7, "B2GP-PLYP-D3(BJ)": 1.61, "CCSD(T)": 1.62}, {"member": "e⁻ + SiCl3I → SiCl2I⁻ + Cl (X = I)", "ωB97M-V": 1.44, "PBE0-D3(BJ)": 1.48, "r²SCAN-D4": 1.55, "B2GP-PLYP-D3(BJ)": 1.47, "CCSD(T)": 1.47}, {"member": "e⁻ + SiCl3(NCO) → SiCl2(NCO)⁻ + Cl (X = NCO, isocyanato)", "ωB97M-V": 1.83, "PBE0-D3(BJ)": 1.86, "r²SCAN-D4": 1.95, "B2GP-PLYP-D3(BJ)": 1.84, "CCSD(T)": 1.84}, {"member": "e⁻ + SiCl3(NH2) → SiCl2(NH2)⁻ + Cl (X = NH2, amido)", "ωB97M-V": 2.49, "PBE0-D3(BJ)": 2.54, "r²SCAN-D4": 2.61, "B2GP-PLYP-D3(BJ)": 2.52, "CCSD(T)": 2.51}, {"member": "e⁻ + SiCl3(NHtBu) → SiCl2(NHtBu)⁻ + Cl (X = NHtBu, tert-butylamido)", "ωB97M-V": 2.5, "PBE0-D3(BJ)": 2.55, "r²SCAN-D4": 2.61, "B2GP-PLYP-D3(BJ)": 2.54, "CCSD(T)": 2.51}, {"member": "e⁻ + SiCl3(NMe2) → SiCl2(NMe2)⁻ + Cl (X = NMe2, dimethylamido)", "ωB97M-V": 2.42, "PBE0-D3(BJ)": 2.47, "r²SCAN-D4": 2.53, "B2GP-PLYP-D3(BJ)": 2.46, "CCSD(T)": 2.44}, {"member": "e⁻ + SiCl3(NEtMe) → SiCl2(NEtMe)⁻ + Cl (X = NEtMe, ethylmethylamido)", "ωB97M-V": 2.42, "PBE0-D3(BJ)": 2.46, "r²SCAN-D4": 2.52, "B2GP-PLYP-D3(BJ)": 2.46, "CCSD(T)": 2.44}, {"member": "e⁻ + SiCl3(NEt2) → SiCl2(NEt2)⁻ + Cl (X = NEt2, diethylamido)", "ωB97M-V": 2.44, "PBE0-D3(BJ)": 2.48, "r²SCAN-D4": 2.54, "B2GP-PLYP-D3(BJ)": 2.48, "CCSD(T)": 2.45}, {"member": "e⁻ + SiCl3(NiPr2) → SiCl2(NiPr2)⁻ + Cl (X = NiPr2, diisopropylamido)", "ωB97M-V": 2.42, "PBE0-D3(BJ)": 2.47, "r²SCAN-D4": 2.51, "B2GP-PLYP-D3(BJ)": 2.46}, {"member": "e⁻ + SiCl3(NSi2H6) → SiCl2(NSi2H6)⁻ + Cl (X = NSi2H6, disilylamido)", "ωB97M-V": 2.1, "PBE0-D3(BJ)": 2.15, "r²SCAN-D4": 2.19, "B2GP-PLYP-D3(BJ)": 2.16, "CCSD(T)": 2.13}, {"member": "e⁻ + SiCl3(hmds) → SiCl2(hmds)⁻ + Cl (X = hmds, bis(trimethylsilyl)amido)", "ωB97M-V": 2.29, "PBE0-D3(BJ)": 2.36, "r²SCAN-D4": 2.39, "B2GP-PLYP-D3(BJ)": 2.33}, {"member": "e⁻ + SiCl3(OH) → SiCl2(OH)⁻ + Cl (X = OH, hydroxo)", "ωB97M-V": 2.18, "PBE0-D3(BJ)": 2.24, "r²SCAN-D4": 2.34, "B2GP-PLYP-D3(BJ)": 2.23, "CCSD(T)": 2.24}, {"member": "e⁻ + SiCl3(OMe) → SiCl2(OMe)⁻ + Cl (X = OMe, methoxo)", "ωB97M-V": 2.21, "PBE0-D3(BJ)": 2.26, "r²SCAN-D4": 2.35, "B2GP-PLYP-D3(BJ)": 2.26, "CCSD(T)": 2.27}, {"member": "e⁻ + SiCl3(OiPr) → SiCl2(OiPr)⁻ + Cl (X = OiPr, isopropoxo)", "ωB97M-V": 2.2, "PBE0-D3(BJ)": 2.27, "r²SCAN-D4": 2.35, "B2GP-PLYP-D3(BJ)": 2.26, "CCSD(T)": 2.25}, {"member": "e⁻ + SiCl3(OtBu) → SiCl2(OtBu)⁻ + Cl (X = OtBu, tert-butoxo)", "ωB97M-V": 2.33, "PBE0-D3(BJ)": 2.38, "r²SCAN-D4": 2.47, "B2GP-PLYP-D3(BJ)": 2.38, "CCSD(T)": 2.37}, {"member": "e⁻ + SiCl3(OCH2CF3) → SiCl2(OCH2CF3)⁻ + Cl (X = OCH2CF3, 2,2,2-trifluoroethoxo)", "ωB97M-V": 1.77, "PBE0-D3(BJ)": 1.83, "r²SCAN-D4": 1.92, "B2GP-PLYP-D3(BJ)": 1.82}, {"member": "e⁻ + SiCl3(OPh) → SiCl2(OPh)⁻ + Cl (X = OPh, phenoxo)", "ωB97M-V": 1.98, "PBE0-D3(BJ)": 2.01, "r²SCAN-D4": 2.1, "B2GP-PLYP-D3(BJ)": 2.02}, {"member": "e⁻ + SiCl3(OSiH3) → SiCl2(OSiH3)⁻ + Cl (X = OSiH3, siloxo)", "ωB97M-V": 2.09, "PBE0-D3(BJ)": 2.15, "r²SCAN-D4": 2.22, "B2GP-PLYP-D3(BJ)": 2.15, "CCSD(T)": 2.16}, {"member": "e⁻ + SiCl3(OSiMe3) → SiCl2(OSiMe3)⁻ + Cl (X = OSiMe3, trimethylsiloxo)", "ωB97M-V": 2.24, "PBE0-D3(BJ)": 2.32, "r²SCAN-D4": 2.39, "B2GP-PLYP-D3(BJ)": 2.29, "CCSD(T)": 2.28}, {"member": "e⁻ + SiCl3(SH) → SiCl2(SH)⁻ + Cl (X = SH, sulfanyl)", "ωB97M-V": 1.92, "PBE0-D3(BJ)": 1.96, "r²SCAN-D4": 2.04, "B2GP-PLYP-D3(BJ)": 1.95, "CCSD(T)": 1.94}, {"member": "e⁻ + SiCl3(StBu) → SiCl2(StBu)⁻ + Cl (X = StBu, tert-butanethiolato)", "ωB97M-V": 2.02, "PBE0-D3(BJ)": 2.06, "r²SCAN-D4": 2.12, "B2GP-PLYP-D3(BJ)": 2.04, "CCSD(T)": 2.01}, {"member": "e⁻ + SiCl3(O2CH) → SiCl2(O2CH)⁻ + Cl (X = O2CH, formato)", "ωB97M-V": 1.68, "PBE0-D3(BJ)": 1.72, "r²SCAN-D4": 1.83, "B2GP-PLYP-D3(BJ)": 1.73, "CCSD(T)": 1.75}, {"member": "e⁻ + SiCl3(acac) → SiCl2(acac)⁻ (rearranged) + Cl (X = acac, acetylacetonato)", "note": "SiCl2(acac)⁻ has 1 new Si–C contact at a bonding distance (1.85 Å). So this value isn't comparable with an intact ion's.", "ωB97M-V": 1.77, "PBE0-D3(BJ)": 1.81, "r²SCAN-D4": 1.85, "B2GP-PLYP-D3(BJ)": 1.75}, {"member": "e⁻ + SiCl3(hfac) → SiCl2(hfac)⁻ + Cl (X = hfac, hexafluoroacetylacetonato)", "ωB97M-V": 0.24, "PBE0-D3(BJ)": 0.2, "r²SCAN-D4": 0.18, "B2GP-PLYP-D3(BJ)": 0.2}, {"member": "e⁻ + SiCl3(Me-amd) → SiCl2(Me-amd)⁻ (rearranged) + Cl (X = Me-amd, N,N'-dimethylacetamidinato)", "note": "SiCl2(Me-amd)⁻ has 1 stretched or broken Si–N bond (4.08 Å). So this value isn't comparable with an intact ion's.", "ωB97M-V": 2.44, "PBE0-D3(BJ)": 2.54, "r²SCAN-D4": 2.56, "B2GP-PLYP-D3(BJ)": 2.47}, {"member": "e⁻ + SiCl3(iPr-amd) → SiCl2(iPr-amd)⁻ (rearranged) + Cl (X = iPr-amd, N,N'-diisopropylacetamidinato)", "note": "SiCl2(iPr-amd)⁻ has 1 stretched or broken Si–N bond (4.02 Å). So this value isn't comparable with an intact ion's.", "ωB97M-V": 2.41, "PBE0-D3(BJ)": 2.48, "r²SCAN-D4": 2.48, "B2GP-PLYP-D3(BJ)": 2.42}, {"member": "e⁻ + SiCl3(dmae) → SiCl2(dmae)⁻ (as loosely held pieces) + Cl (X = dmae, 2-dimethylaminoethoxo)", "note": "SiCl2(dmae)⁻ has 1 stretched or broken Si–Cl bond (5.72 Å). Without the long bond, its pieces are C4H10ClNOSi (Hirshfeld charge -0.26) and Cl (Hirshfeld charge -0.74). So this value isn't comparable with an intact ion's.", "ωB97M-V": 2.29, "PBE0-D3(BJ)": 2.36, "r²SCAN-D4": 2.46, "B2GP-PLYP-D3(BJ)": 2.32}, {"member": "e⁻ + SiCl3(dmp) → SiCl2(dmp)⁻ (as loosely held pieces) + Cl (X = dmp, 3-dimethylaminopropyl)", "note": "SiCl2(dmp)⁻ has 1 stretched or broken Si–Cl bond (5.75 Å). Without the long bond, its pieces are C5H12ClNSi (Hirshfeld charge -0.25) and Cl (Hirshfeld charge -0.74). So this value isn't comparable with an intact ion's.", "ωB97M-V": 2.58, "PBE0-D3(BJ)": 2.64, "r²SCAN-D4": 2.72, "B2GP-PLYP-D3(BJ)": 2.58}], "agreement": {"margin": 0.05, "all methods": {"on_each_member's_sign": {"agree": 50, "disagree": 0}, "on_each_pair's_order": {"agree": 1040, "disagree": 0, "too_close_to_tell": 185}}, "PBE0-D3(BJ) against ωB97M-V": {"on_each_member's_sign": {"agree": 50, "disagree": 0}, "on_each_pair's_order": {"agree": 1075, "disagree": 0, "too_close_to_tell": 150}, "mean_difference": 0.0476, "mean_absolute_difference_as_percent_of_the_mean_size": 2.3, "mean_absolute_difference_in_changes_between_members_as_percent_of_their_mean_size": 4.5}, "r²SCAN-D4 against ωB97M-V": {"on_each_member's_sign": {"agree": 50, "disagree": 0}, "on_each_pair's_order": {"agree": 1066, "disagree": 0, "too_close_to_tell": 159}, "mean_difference": 0.112, "mean_absolute_difference_as_percent_of_the_mean_size": 5.3, "mean_absolute_difference_in_changes_between_members_as_percent_of_their_mean_size": 8.0}, "B2GP-PLYP-D3(BJ) against ωB97M-V": {"on_each_member's_sign": {"agree": 50, "disagree": 0}, "on_each_pair's_order": {"agree": 1084, "disagree": 0, "too_close_to_tell": 141}, "mean_difference": 0.0314, "mean_absolute_difference_as_percent_of_the_mean_size": 1.6, "mean_absolute_difference_in_changes_between_members_as_percent_of_their_mean_size": 4.7}, "CCSD(T) against ωB97M-V": {"on_each_member's_sign": {"agree": 39, "disagree": 0}, "on_each_pair's_order": {"agree": 641, "disagree": 0, "too_close_to_tell": 100}, "mean_difference": 0.0174, "mean_absolute_difference_as_percent_of_the_mean_size": 1.3, "mean_absolute_difference_in_changes_between_members_as_percent_of_their_mean_size": 9.3}}}]}